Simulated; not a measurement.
{"formula": "Y2MgAl2", "space_group": "P4/mbm", "property": "electric field gradients and quadrupole couplings", "method": {"name": "r²SCAN", "program": "dft", "known_error": "In our tests on 74 crystals, 83 quadrupole couplings of various elements lay typically 10% from the measured ones, and within 25% four times in five, though small ones can be far off."}, "notes": ["The gradients are for atoms at rest. Vzz is the tensor's principal value of largest size. A coupling is the size of eQVzz/h, for the isotope's tabulated quadrupole moment Q (Stone, IAEA, INDC(NDS)-0833, 2021)."], "caution": "Some of these results are doubtful; see the notes after them.", "values": {"sites": {"Y": {"Vzz_1e21_V_per_m2": -5.86, "asymmetry": 0.48}, "Mg": {"Vzz_1e21_V_per_m2": 0.8, "asymmetry": 0.0, "isotope": "25Mg", "quadrupole_coupling_size_MHz": 3.87, "highest_NQR_line_MHz": 1.16}, "Al": {"Vzz_1e21_V_per_m2": -1.75, "asymmetry": 1.0, "isotope": "27Al", "quadrupole_coupling_size_MHz": 6.19, "highest_NQR_line_MHz": 1.64}}}, "structure": {"cell": {"a": 7.416, "c": 4.462}, "sites": [["Y", "4g", 0.1705, 0.6705, 0], ["Mg", "2b", 0, 0, 0.5], ["Al", "4h", 0.374, 0.874, 0.5]], "relaxed_in": "r²SCAN", "starting_structure": "a calculated one from the Alexandria database"}, "ground_state": {"method": "r²SCAN", "program": "dft", "energy_above_hull_meV_per_atom": 14, "magnetic_order": "none"}, "notes_on_the_results": {"notes": ["By Löwdin's projections, Al's p orbital along the axis of Vzz holds 0.98 electrons, and the two across it 0.87 each on average. These counts move charge from anions to cations, so they compare only between sites with like neighbours, and to about 0.03 electron. In our tests an imbalance of under 0.2 electron followed the gradient poorly.", "At Y and Mg, a coarser mesh of k-points may change the gradient by up to a quarter, or by 0.04 × 10²¹ V/m² where it is small.", "Where the asymmetry is near 1, Vzz's sign and axis say little."]}, "run_times": {"this_property": ["r²SCAN single point with electric field gradients (10 atoms, 1,620 k-points): 9 s on 16 vCPUs (AMD EPYC).", "r²SCAN single point with electric field gradients (10 atoms, 720 k-points): 19 s on 4 vCPUs (AMD EPYC).", "r²SCAN single point (10 atoms, 350 k-points): 16 s on 4 vCPUs (AMD EPYC).", "Together these used 4.7 vCPU-minutes."]}}